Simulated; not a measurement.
{"formula": "BaCrO3", "space_group": "C222_1", "property": "effective masses", "method": {"name": "r²SCAN+U without spin–orbit coupling or phonons, as the bare bands' conductivity masses, averaged over each edge's carriers at 300 K", "program": "The DFT code and BoltzTraP2 26.3.1"}, "notes": ["A carrier's mass is the harmonic mean over directions.", "The distance to the next band is the least at one k-point, among the states within 0.1 eV of the edge.", "The moments are held in their order, which a real crystal may have lost at 300 K. Another order, even of nearly the same energy, can halve or double a heavy mass.", "Values are capped at 50 mₑ. A heavier mass is only rough, and the interpolation's noise can make it far too light.", "These masses can depend strongly on the U, and with the same U two codes differed by a quarter in one of our tests. Real carriers in such a crystal may hop as small polarons, which are left out.", "The remaining notes are on the crystal's structure and ground state.", "r²SCAN+U can choose the wrong magnetic order, or give one to a crystal that really has none.", "With a U, an order of the d orbitals can distort a crystal far more than it really does."], "caution": "Some of these results are doubtful; see the notes after them.", "structure": {"cell": {"a": 5.64, "b": 9.814, "c": 32.244}, "sites": [["Ba", "4b", 0, 0.1727, 0.25], ["Ba", "8c", 0.0089, 0.1634, 0.6784], ["Ba", "8c", 0.0176, 0.4998, 0.6058], ["Ba", "8c", 0.0217, 0.1666, 0.5399], ["Cr", "4a", 0.4832, 0, 0], ["Cr", "8c", 0.0041, 0.4976, 0.71], ["Cr", "8c", 0.0109, 0.1666, 0.3541], ["Cr", "8c", 0.0147, 0.1677, 0.4345], ["O", "4b", 0, 0.65, 0.25], ["O", "8c", 0.01, 0.3413, 0.3209], ["O", "8c", 0.0192, 0.0207, 0.3944], ["O", "8c", 0.0265, 0.3293, 0.4654], ["O", "8c", 0.2029, 0.2413, 0.1066], ["O", "8c", 0.2118, 0.4196, 0.9666], ["O", "8c", 0.2224, 0.0822, 0.0342], ["O", "8c", 0.2218, 0.433, 0.2506], ["O", "8c", 0.234, 0.2392, 0.3937], ["O", "8c", 0.2355, 0.0898, 0.1772], ["O", "8c", 0.238, 0.411, 0.8219]], "relaxed_in": "r²SCAN+U (U = 1 eV on Cr)", "starting_structure": "a calculated one from the Materials Project"}, "values": {"electron_mass_mₑ": 39, "electron_masses_by_direction_mₑ": {"along a": 14, "along b": "over 50", "along c": "over 50"}, "electron_density_of_states_mass_mₑ": 9.6, "effective_density_of_conduction_states_at_300_K_per_cm3": 7.4e+20, "distance_to_the_next_conduction_band_of_its_spin_eV": 0.0, "hole_mass_mₑ": 10, "hole_masses_by_direction_mₑ": {"along a": 5.5, "along c": 9.4, "along b": "over 50"}, "hole_density_of_states_mass_mₑ": 6.9, "effective_density_of_valence_states_at_300_K_per_cm3": 4.6e+20, "distance_to_the_next_valence_band_of_its_spin_eV": 0.0}, "ground_state": {"method": "r²SCAN+U", "program": "dft", "energy_above_hull_meV_per_atom": 58, "magnetic_order": "antiferromagnetic"}, "notes_on_the_results": {"notes": ["Electrons: 13.9 mₑ along a, 370 along b and 660 along c, with a harmonic mean of 39.3. Their density-of-states mass, with all bands and valleys, is 9.59 mₑ. Two bands of one spin meet at the edge, to within 5 meV.", "Holes: 5.54 mₑ along a, 9.40 along c and 180 along b, with a harmonic mean of 10.3. Their density-of-states mass, with all bands and valleys, is 6.91 mₑ. At the edge's own wavevector, the next band of its spin lies 0.03 eV lower. Among the states within 0.1 eV of the edge, that vertical distance falls to zero.", "HSE06 puts a band edge in another valley, so the masses may differ from these.", "The gap of these bands, 0.45 eV, is well under HSE06's, 1.99, but HSE06 can overstate the gaps of such compounds, so either may be the nearer.", "The real crystal may be a metal, without these band edges.", "The magnetic cell is twice as large as the crystal's primitive cell. That folds the bands, so the next band can be the same one, brought from another wavevector.", "The remaining notes are on the crystal's structure and ground state.", "The crystal's relaxation began in space group P6_3/mmc with 70 atoms in the primitive cell, and didn't keep that symmetry.", "In our tests on oxides of tetravalent or pentavalent Cr, so narrow a gap in r²SCAN with a U was typically a quarter of HSE06's. So it may be several times too narrow, though the only one that we could set against measurement was too wide."], "on_the_method": {"known_error": "We have no test on magnets or on bands as narrow as its electrons' and holes', whose masses depend strongly on the functional and the U, and whose real carriers often hop as small polarons."}}, "run_times": {"this_property": ["r²SCAN+U single point with band energies, 11 runs (140 atoms, 24 k-points, spin-polarised): from 6.8 min (bands at 12 k-points) to 27 min (bands at 80 k-points) on 16 vCPUs (AMD EPYC), summing to 3.9 h.", "BoltzTraP2, band interpolation and Boltzmann transport (140 atoms, 60 bands, 76 irreducible k-points): 6 s on 4 vCPUs (Intel Xeon).", "Together these used 63 vCPU-hours."]}}